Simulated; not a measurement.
{"formula": "AcRh2Al5", "space_group": "Immm", "property": "plasma frequency and Fermi velocity", "method": {"name": "r²SCAN", "program": "The DFT code and BoltzTraP2 26.3.1", "known_error": "In our tests on 28 metals, its plasma frequencies missed the measured ones by 13% in the median and were mostly too high, most of all in the magnets Fe and FeSn, at 1.7 and 2.6 times the measured."}, "notes": ["BoltzTraP2 interpolated the bands from 560 irreducible k-points. The sums over the Fermi surface are at 300 K, without spin–orbit coupling. The plasma frequency is Drude's, unscreened. All electrons are taken to have one mean free path λ, which isn't calculated. Correlations that make electrons heavier are left out."], "values": {"plasma_frequency_eV": 4.79, "rms_fermi_velocity_1e5_m_per_s": 6.52, "resistivity_times_mean_free_path_1e-16_ohm_m2": 14.7, "lowest_plasma_frequency_eV": 3.53, "highest_plasma_frequency_eV": 5.55, "resistivity_times_mean_free_path_along_best_axis_1e-16_ohm_m2": 10.9, "resistivity_times_mean_free_path_along_worst_axis_1e-16_ohm_m2": 25.2}, "structure": {"cell": {"a": 4.144, "b": 7.279, "c": 10.014}, "sites": [["Ac", "2a", 0, 0, 0], ["Rh", "4j", 0.5, 0, 0.2647], ["Al", "2d", 0.5, 0, 0.5], ["Al", "8l", 0, 0.1866, 0.3383]], "relaxed_in": "r²SCAN", "starting_structure": "a calculated one from the Open Quantum Materials Database"}, "ground_state": {"method": "r²SCAN", "program": "dft", "energy_above_hull_meV_per_atom": 0, "magnetic_order": "none"}, "notes_on_the_results": {"notes": ["The plasma frequency is 5.55 eV along a, 5.06 along c and 3.53 along b, with a root mean square of 4.79. On their own k-mesh, these sums have 0.39 states per eV and atom at the Fermi level.", "The resistivity times λ is 10.9 × 10⁻¹⁶ Ω m² along a, 13.7 along c and 25.2 along b, with a harmonic mean of 14.7."]}, "run_times": {"this_property": ["r²SCAN single point with band energies (8 atoms, 288 k-points, bands at 98 k-points): 28 s on 4 vCPUs (Intel Xeon).", "r²SCAN single point with band energies, 4 runs (8 atoms, 288 k-points): from 10 s (bands at 320 k-points) to 32 s (bands at 560 k-points) on 16 vCPUs (Intel Xeon), summing to 73 s.", "BoltzTraP2, band interpolation and Boltzmann transport, 3 runs (8 atoms, 6 bands): from 6 s (244 irreducible k-points) to 9 s (560 irreducible k-points) on 4 vCPUs (AMD EPYC), summing to 24 s.", "Together these used 23 vCPU-minutes."]}}